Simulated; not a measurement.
{"formula": "LiCoO2", "space_group": "R-3m", "property": "the optical frequencies, with the atoms that move in each", "method": {"name": "lattice dynamics at Γ, starting from the crystal as relaxed in HSEsol", "program": "our DFT code", "run_in": "HSEsol", "as_run": ["Our DFT code calculated the vibrations at Γ by perturbation theory in HSEsol, for the relaxed crystal."], "in_general": "The harmonic frequencies at the zone centre of the primitive cell are calculated in the ground state's own method and magnetic order, for a metal or an insulator. They leave out the longitudinal shift, anharmonicity and the rest of the zone, so they can't show that a crystal is stable. Against 15 or more crystals' measurements, r²SCAN's and HSE06's highest frequency was typically 2 or 3% off, more if soft. Our DFT code gives the force constants, or VASP the forces on displaced atoms, from which our own scripts take them. The scripts impose the crystal's symmetry and the acoustic sum rule, and find the modes."}, "notes": ["Our DFT code calculated the vibrations at Γ by perturbation theory in HSEsol, for the relaxed crystal."], "structure": {"cell": {"a": 2.774, "c": 13.866}, "sites": [["Li", "3a", 0, 0, 0], ["Co", "3b", 0, 0, 0.5], ["O", "6c", 0, 0, 0.239]], "relaxed_in": "HSEsol", "starting_structure": "a measured one from the Crystallography Open Database"}, "values": {"lowest_optical_vibration_at_Γ_in_cm⁻¹": 247, "highest_vibration_at_Γ_without_the_longitudinal_shift_in_cm⁻¹": 644}, "notes_on_the_results": {"notes": ["Optical vibrations at Γ in cm⁻¹, each with the element that has the largest share of its kinetic energy: 247 (×2, 93% Li), 420 (88% Li), 538 (×2, 100% O), 589 (×2, 65% O), 639 (100% O), 644 (56% O). In a polar crystal these are the transverse frequencies.", "Each element's frequency in cm⁻¹, if one of its atoms moved in every primitive cell, all in step, with the other atoms held, as a root mean square over sites and directions: Li 311, Co 370 and O 531. That leaves out the forces between an atom and its own copies, the nearest 2.8 Å away, so an atom that moved alone could be far faster. The root mean square of all the frequencies at Γ, with the three acoustic ones as zero, is 447 cm⁻¹."]}, "run_times": {"this_calculation": ["Our DFT code, HSEsol DFPT Γ-point phonons with their ground state (4 atoms, 500 k-points): 61 s on 16 vCPUs (Intel Xeon)."]}}